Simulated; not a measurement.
{"material": "amorphous Ti₅₃Ta₃₀Nb₁₁Si₆ oxide", "nominal_atomic_percent": {"Nb": 3.43, "O": 68.8, "Si": 1.87, "Ta": 9.36, "Ti": 16.54}, "how_its_cells_were_made": "The learned potential PET-MAD-S 1.6 cooled 6 melts of about 98 atoms (starting temperature 3600 to 4300 K) at 79 to 95 K/ps, with its pressure corrected to DFT's, to 45% of their starting temperature, and then to 300 K in a few ps. VASP, in r²SCAN+rVV10 without spin, then relaxed each glass's atoms and volume at 0 K. Springs kept the hot anions from pairing. So fast a quench leaves more disorder than a real glass has, and the composition may really crystallise or unmix.", "cell": "Number 1 of 6. One cell's values scatter about the glass's.", "atoms_in_the_cell": {"Nb": 3, "O": 66, "Si": 2, "Ta": 9, "Ti": 16}, "structure": {"method": "A learned potential's quench, last relaxed in r²SCAN+rVV10 by our DFT code.", "cubic_cell_side_angstrom": 10.63, "positions_angstrom": {"Nb": [[1.59, 8.3, 5.9], [3.66, 5.28, 9.37], [2.74, 8.06, 0.69]], "O": [[7.67, 0.77, 5.97], [8.0, 3.08, 4.22], [8.89, 4.63, 0.84], [5.67, 8.24, 7.32], [1.2, 1.01, 2.26], [1.31, 5.76, 3.01], [7.23, 6.09, 6.48], [2.03, 1.58, 5.11], [7.76, 2.68, 10.47], [2.66, 5.95, 0.63], [6.72, 4.41, 1.97], [1.06, 3.86, 0.82], [3.89, 1.99, 6.92], [3.42, 2.9, 1.59], [4.47, 3.52, 4.92], [0.66, 6.76, 5.1], [3.59, 0.87, 3.3], [4.84, 10.44, 5.54], [7.98, 8.0, 8.64], [5.77, 8.85, 9.97], [5.89, 1.53, 4.1], [1.65, 3.53, 3.53], [5.48, 2.21, 9.26], [6.6, 8.59, 5.15], [4.65, 7.67, 1.4], [1.68, 1.1, 8.07], [7.19, 6.48, 0.35], [9.77, 2.78, 2.33], [1.74, 9.19, 10.18], [10.52, 3.3, 5.38], [7.5, 0.45, 9.01], [0.76, 7.56, 7.52], [4.15, 10.49, 8.67], [9.57, 5.43, 3.62], [2.57, 1.12, 10.36], [10.09, 9.94, 8.96], [2.28, 4.9, 5.87], [3.65, 9.89, 1.18], [1.89, 5.54, 8.7], [10.05, 6.95, 10.06], [9.59, 5.56, 7.15], [3.6, 7.4, 9.54], [1.39, 7.98, 1.92], [0.5, 8.99, 4.06], [3.2, 3.48, 9.39], [9.01, 7.87, 4.33], [4.64, 6.56, 5.27], [4.53, 5.22, 7.73], [0.72, 9.97, 6.29], [5.21, 5.05, 0.02], [9.76, 1.47, 7.28], [6.7, 6.82, 3.0], [10.47, 1.4, 10.44], [6.05, 0.73, 0.64], [4.12, 5.29, 2.75], [8.83, 9.19, 6.55], [8.27, 10.15, 3.69], [7.88, 3.49, 6.83], [3.01, 8.48, 4.59], [7.58, 9.06, 1.1], [9.28, 7.6, 1.88], [7.55, 4.99, 8.88], [6.0, 9.52, 2.96], [10.11, 0.97, 4.73], [3.22, 8.42, 6.99], [10.3, 4.16, 9.18]], "Si": [[6.73, 1.49, 9.99], [8.06, 5.0, 7.34]], "Ta": [[8.33, 7.78, 10.47], [10.12, 3.24, 0.12], [0.15, 6.1, 8.55], [5.57, 9.57, 1.1], [4.14, 1.62, 4.96], [3.68, 1.71, 8.74], [0.02, 7.26, 3.18], [8.47, 4.18, 2.8], [2.51, 4.53, 1.97]], "Ti": [[8.69, 2.31, 5.75], [0.85, 4.8, 4.79], [2.93, 1.13, 1.65], [4.11, 4.99, 5.91], [8.85, 10.59, 7.9], [0.99, 0.22, 9.65], [9.59, 9.68, 4.87], [6.56, 10.62, 4.61], [4.57, 8.39, 5.55], [0.49, 2.03, 3.52], [4.5, 8.74, 8.63], [7.38, 7.88, 6.74], [5.5, 6.01, 1.89], [7.7, 8.33, 3.03], [0.85, 1.18, 6.41], [7.09, 4.53, 10.57]]}}, "density": {"method": "The volume that VASP's r²SCAN+rVV10 gave after the learned potential's quench.", "known_error": "It was 4% from the measured density (root mean square) in 45 oxide glasses and dense films.", "g_per_cm3": 5.23}, "thermal_conductivity": {"method": "Calculated by the harmonic theory of Allen and Feldman, in r²SCAN+rVV10 without spin, by our plane-wave PAW DFT code. That relaxed the cell's atoms again at its volume, to 0.003 eV/Å, and found its force constants by perturbation theory, at 500 eV and Γ. They were interpolated to 4×4×4 wavevectors, with the long-ranged forces of the Born charges. A mode's diffusivity sums its couplings to the others by the heat flux, and we gave that sum's delta function a Gaussian's standard deviation of 1.3 meV, which is four spacings of the lower half of the modes. The modes have Bose–Einstein statistics, and the structure is frozen at every temperature. Anharmonicity, the long free paths of sound waves, any electrons' heat and a film's interfaces are left out.", "known_error": "It usually reads low, and it failed its check on films. For about 55 bulk oxide glasses at room temperature, it gave a median 0.8 of the measured value, and 0.65 to 1.1 for eight in ten. About a quarter of those were measured as diffusivities, which we multiplied by our own heat capacities. For 19 oxide and nitride films the median was 0.8 too, but that range was 0.5 to 1.6, and it predicted the changes between one laboratory's films no better than assuming none. In–Zn and In–Ga–Zn oxides read 0.45 to 0.75, and no oxide of Hf or Zr could be checked. Other temperatures are nearly unchecked, and the cold values can be much lower still, as Si₃N₄'s was at 100 K.", "at_300_k_w_per_m_k": 0.91, "along_x_y_and_z_at_300_k_w_per_m_k": [0.918, 0.938, 0.874], "by_temperature_w_per_m_k": {"100 K": 0.432, "150 K": 0.61, "200 K": 0.742, "250 K": 0.839, "300 K": 0.91, "400 K": 1.0, "500 K": 1.06, "600 K": 1.09}}, "dielectric_response": {"method": "Perturbation theory in r²SCAN+rVV10 by our DFT code, on a shifted 2×2×2 mesh, with the ions' part from the harmonic modes at Γ. One soft mode can dominate that part in a cell.", "known_error": "These weren't themselves checked against measurements. In 356 oxide cells both constants were a median 2% above those of a method in VASP, whose static constant erred by about 25% against measured oxides. That one was 1.6 to 1.8 times too high for five of nine films with much La or Zr, and only 0.4 to 0.6 of the four highest measured constants, those of Nb₂O₅, SrTa₂O₆, LaLuO₃ and a bismuth borate.", "electronic_dielectric_constant": 4.88, "static_dielectric_constant": 24.2, "mean_born_charges_e": {"Nb": 6.64, "O": -2.58, "Si": 4.33, "Ta": 6.48, "Ti": 5.21}}, "run_times": ["r²SCAN+rVV10 relaxation, perturbation theory with a field and Allen–Feldman sums in our DFT code (96 atoms): 510 s on 16 vCPUs (AMD EPYC)."]}